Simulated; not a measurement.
{"formula": "Li3SbO3", "space_group": "I-43m", "property": "relaxed structure and formation energy", "method": {"name": "r²SCAN", "program": "dft", "known_error": "On oxides and halides in our tests, it missed measured formation enthalpies by 0.07 eV per atom and volumes by 1% on average. Its competing phases and elements may have used any of our builds. Put on one zero, their energies agreed within 0.13 meV per atom in nine of ten, but about one magnetic run in fifty ended in another state."}, "notes": ["A learned potential took the relaxation's first steps, and DFT finished it. No distortion of lower symmetry was looked for, except any that an order of spins or orbitals brings, so the crystal may be unstable against one.", "The values with spin–orbit coupling rest on a further run, with no atom moved. All the others leave it out.", "The hull is built from a list of measured and predicted phases of these elements, in the same method. Most of those were relaxed by a learned potential and then loosely by DFT, which in a few left the potential's cell as it was.", "The formation energy is relative to bcc Li, rhombohedral Sb and O₂ molecules.", "The relaxed crystal is itself among the listed phases, one from the Materials Project.", "The gap in r²SCAN is typically 20 to 30% too narrow, by our tests.", "With spin–orbit coupling a gap in r²SCAN is usually too narrow, so it needn't be nearer the real one than the gap without."], "structure": {"cell": {"a": 8.576}, "sites": [["Li", "24g", 0.1226, 0.1226, 0.4118], ["Sb", "8c", 0.3594, 0.3594, 0.3594], ["O", "24g", 0.1289, 0.1289, 0.6332]], "relaxed_in": "r²SCAN", "before_relaxation": {"source": "a calculated one from the Materials Project", "space_group": "I-43m", "cell": {"a": 8.552}, "sites": [["Li", "24g", 0.1227, 0.1227, 0.4116], ["Sb", "8c", 0.3602, 0.3602, 0.3602], ["O", "24g", 0.1286, 0.1286, 0.633]]}}, "values": {"formation_energy_eV_per_atom": -1.888, "energy_above_hull_meV_per_atom": 34, "cohesive_energy_eV_per_atom": 4.14, "band_gap_eV": 3.31, "gap_is_direct": false, "least_direct_gap_eV": 3.45, "density_g_per_cm3": 4.01, "volume_Å3_per_atom": 11.26, "magnetic_order": "none", "formation_energy_with_spin_orbit_eV_per_atom": -1.884, "band_gap_with_spin_orbit_eV": 3.19, "least_direct_gap_with_spin_orbit_eV": 3.33, "dimensions_of_bonding": 3, "is_polar": false, "nearest_neighbours_Å": {"Li–O": 1.9, "Sb–O": 1.94}, "neighbours": {"Li": "5 O (1 at 1.90, 2 at 2.16 and 2 at 2.19 Å) [LiO₅ square pyramid]", "Sb": "3 O at 1.94 Å [SbO₃ trigonal pyramid]", "O": "5 Li (1 at 1.90, 2 at 2.16 and 2 at 2.19 Å) and 1 Sb at 1.94 Å"}, "shortest_distances_of_other_pairs_Å": {"Li–Li": 2.59, "Li–Sb": 2.91, "Sb–Sb": 3.41}, "lowest_mixture_of_other_formulas": [{"formula": "Li5SbO5", "space_group": "C2/m", "share_of_atoms": 0.943, "formation_energy_eV_per_atom": -2.038, "structure_is_from": "the Materials Project"}, {"formula": "Sb", "share_of_atoms": 0.057}], "energy_above_that_mixture_meV_per_atom": 34}, "notes_on_the_results": {"notes": ["Through its 5 O, Li shares edges with 7 Li and 1 Sb, and corners with 6 Li (Li–O–Li 108 to 164°) and 3 Sb. Through its 3 O, Sb shares edges with 3 Li, and corners with 9 Li.", "Learned potentials relaxed some other structures of this formula and put them higher, and DFT didn't calculate them. The nearest is in space group P2_13, and is estimated to lie about 110 meV per atom higher.", "No moments survive from a start with parallel spins.", "The band gap is indirect, from Γ to H. The least direct gap lies at H."]}, "run_times": {"relaxation_and_ground_state": ["The learned potential PET-MAD, first guess at the structure, which DFT may not use (28 atoms): 14 s on 4 vCPUs (AMD EPYC).", "r²SCAN single point, 3 runs (28 atoms): from 15 s (3×3×3 k-mesh) to 29 s (5×5×5 k-mesh) on 4 vCPUs (Intel Xeon), summing to 70 s.", "r²SCAN relaxation (28 atoms, 3×3×3 k-mesh, 5 steps): 20 s on 4 vCPUs (Intel Xeon).", "r²SCAN single point with band energies, 2 runs (28 atoms, 3×3×3 k-mesh): 15 s (bands at 4 k-points) and 26 s (bands at 20 k-points) on 4 vCPUs (Intel Xeon).", "r²SCAN+SOC single point with band energies, 2 runs (28 atoms, 3×3×3 k-mesh): 19 s (bands at 9 k-points) and 24 s (with a search for the band edges over many further k-points) on 16 vCPUs (Intel Xeon).", "Together these used 21 vCPU-minutes."]}}